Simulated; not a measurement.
{"formula": "LiZr2(PO4)3", "space_group": "P2_1/c", "property": "effective masses", "method": {"name": "r²SCAN without spin–orbit coupling or phonons, as the bare bands' conductivity masses, averaged over each edge's carriers at 300 K", "program": "The DFT code and BoltzTraP2 26.3.1"}, "notes": ["A carrier's mass is the harmonic mean over directions.", "The distance to the next band is the least at one k-point, among the states within 0.1 eV of the edge.", "A density-of-states mass gives the effective density of states at 300 K, and can lie under the conductivity mass where a band isn't parabolic.", "The remaining notes are on the crystal's structure and ground state.", "The gap in r²SCAN is typically 20 to 30% too narrow, by our tests."], "caution": "Some of these results are doubtful; see the notes after them.", "structure": {"cell": {"a": 8.859, "b": 8.975, "c": 15.15, "beta": 124.95}, "sites": [["Li", "4e", 0.0307, 0.2239, 0.322], ["Zr", "4e", 0.144, 0.5455, 0.3896], ["Zr", "4e", 0.3711, 0.5255, 0.122], ["P", "4e", 0.0305, 0.0995, 0.6452], ["P", "4e", 0.2435, 0.6228, 0.6467], ["P", "4e", 0.453, 0.2493, 0.9881], ["O", "4e", -0.0006, 0.2475, 0.1803], ["O", "4e", 0.0571, 0.52, 0.2269], ["O", "4e", 0.0823, 0.5963, 0.6573], ["O", "4e", 0.1395, 0.5577, 0.9647], ["O", "4e", 0.1784, 0.5841, 0.5309], ["O", "4e", 0.202, 0.1062, 0.6451], ["O", "4e", 0.2668, 0.1656, 0.9206], ["O", "4e", 0.294, 0.7125, 0.1691], ["O", "4e", 0.3907, 0.6376, 0.4432], ["O", "4e", 0.4048, 0.5224, 0.7247], ["O", "4e", 0.4443, 0.1445, 0.5632], ["O", "4e", 0.4822, 0.1694, 0.4109]], "relaxed_in": "r²SCAN", "starting_structure": "a measured one from the Crystallography Open Database"}, "values": {"electron_mass_mₑ": 17, "electron_masses_by_direction_mₑ": {"at 9° from the normal to the ab plane": 9.2, "along b": 22, "at 9° from a": 40}, "electron_density_of_states_mass_mₑ": 12, "effective_density_of_conduction_states_at_300_K_per_cm3": 1e+21, "conduction_bottom_at": "Γ", "distance_to_the_next_conduction_band_eV": 0.0, "hole_mass_mₑ": 9.3, "hole_masses_by_direction_mₑ": {"at 4° from a": 6.6, "at 4° from the normal to the ab plane": 9.5, "along b": 15}, "hole_density_of_states_mass_mₑ": 6.0, "effective_density_of_valence_states_at_300_K_per_cm3": 3.6e+20, "valence_top_at": "Γ", "distance_to_the_next_valence_band_eV": 0.0}, "ground_state": {"method": "r²SCAN", "program": "dft", "energy_above_hull_meV_per_atom": 0, "magnetic_order": "none"}, "notes_on_the_results": {"on_the_method": {"known_error": "We have no test on bands as narrow as its electrons' and holes', whose masses depend strongly on the functional, and whose real carriers often hop as small polarons."}}, "run_times": {"this_property": ["r²SCAN single point with band energies, 6 runs (72 atoms, 12 k-points): from 14 s (bands at 1 k-point) to 5.0 min (bands at 320 k-points) on 16 vCPUs (AMD EPYC), summing to 13 min.", "BoltzTraP2, band interpolation and Boltzmann transport (72 atoms, 27 bands, 145 irreducible k-points): 6 s on 4 vCPUs (AMD EPYC).", "Together these used 3.4 vCPU-hours."]}}